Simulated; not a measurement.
{"formula": "Cs3Pb2F7", "space_group": "I4/mmm", "property": "band gap", "method": {"name": "HSE06, without phonons or spin–orbit coupling, but for the values that name the coupling", "program": "dft", "known_error": "In our tests on ten halides of Tl or Pb, HSE06 without spin–orbit coupling missed the measured gap by 0.3 eV on average, either way."}, "notes": ["The change that spin–orbit coupling makes to the gap is from HSE06 made self-consistent with it.", "In our tests on five halides of Tl or Pb, HSE06's gap with the coupling was 0.4 to 1.0 eV narrower than the measured one.", "Coordinates of k are in the reciprocal axes of the conventional cell."], "values": {"band_gap_eV": 4.22, "gap_type": "direct", "valence_top_at": "zone-boundary point k = (0.5, 0.5, 0)", "conduction_bottom_at": "zone-boundary point k = (0.5, 0.5, 0)", "least_direct_gap_eV": 4.22, "band_gap_with_spin_orbit_eV": 3.3, "least_direct_gap_with_spin_orbit_eV": 3.3}, "structure": {"cell": {"a": 4.831, "c": 24.507}, "sites": [["Cs", "2a", 0, 0, 0], ["Cs", "4e", 0, 0, 0.186], ["Pb", "4e", 0, 0, 0.4004], ["F", "2b", 0, 0, 0.5], ["F", "4e", 0, 0, 0.3025], ["F", "8g", 0, 0.5, 0.0978]], "relaxed_in": "r²SCAN", "starting_structure": "a calculated one from the Alexandria database"}, "ground_state": {"method": "r²SCAN", "program": "dft", "energy_above_hull_meV_per_atom": 11, "band_gap_eV": 3.56, "band_gap_with_spin_orbit_eV": 2.64, "magnetic_order": "none"}, "run_times": {"this_property": ["HSE06 single point with band energies, 2 runs (12 atoms, 25 k-points): 6 s (bands at 1 k-point) and 8 s (bands at 4 k-points) on 16 vCPUs (AMD EPYC).", "HSE06+SOC single point with band energies (12 atoms, 25 k-points, bands at 1 k-point): 1.7 min on 16 vCPUs (Intel Xeon).", "Together these used 30 vCPU-minutes."]}}